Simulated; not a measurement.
{"formula": "Sr2P6O17", "space_group": "P2_1", "property": "surface energy and band edges", "of": {"face": "(1 0 0)", "termination": "O (out of 3 O), with O at 0.47 Å, P at 0.92 Å, O at 1.67 Å, O at 1.87 Å, 2 O (out of 3 O) at 2.04 Å and O at 2.19 Å beneath it as cut"}, "method": {"name": "r²SCAN on a slab", "program": "dft"}, "notes": ["The cut isn't flat, but goes round some atoms.", "The cut breaks 12.5 Sr–O (2.51 to 2.96 Å) bonds per nm², for the two new faces together.", "The slab is bare and stoichiometric. A learned potential (PET-OMat) chose its cut and starting positions, from which r²SCAN relaxed it, with its middle held.", "The remaining notes are on the crystal's structure and ground state.", "The gap in r²SCAN is typically 20 to 30% too narrow, by our tests."], "caution": "Some of these results are doubtful; see the notes after them.", "structure": {"cell": {"a": 7.189, "b": 13.318, "c": 7.204, "beta": 105.33}, "sites": [["Sr", "2a", 0.19, 0, 0.3784], ["Sr", "2a", 0.2155, 0.7143, 0.6716], ["P", "2a", 0.0134, 0.7799, 0.1016], ["P", "2a", 0.2425, 0.4595, 0.0228], ["P", "2a", 0.2592, 0.4911, 0.4466], ["P", "2a", 0.318, 0.2695, 0.4985], ["P", "2a", 0.3243, 0.9666, 0.8817], ["P", "2a", 0.34, 0.1811, 0.8839], ["O", "2a", 0.079, 0.8212, 0.3], ["O", "2a", 0.0946, 0.552, 0.4727], ["O", "2a", 0.1238, 0.1846, 0.8908], ["O", "2a", 0.1443, 0.5239, 0.8617], ["O", "2a", 0.1464, 0.7505, 0.9882], ["O", "2a", 0.1521, 0.3537, 0.031], ["O", "2a", 0.1693, 0.1924, 0.4134], ["O", "2a", 0.2064, 0.3754, 0.4618], ["O", "2a", 0.2269, 0.979, 0.0359], ["O", "2a", 0.2553, 0.5065, 0.2223], ["O", "2a", 0.2469, 0.9033, 0.7091], ["O", "2a", 0.3517, 0.076, 0.7856], ["O", "2a", 0.3634, 0.2614, 0.7338], ["O", "2a", 0.4564, 0.5155, 0.5623], ["O", "2a", 0.455, 0.435, 0.0198], ["O", "2a", 0.479, 0.1921, 0.0709], ["O", "2a", 0.4942, 0.7748, 0.5459]], "relaxed_in": "r²SCAN", "starting_structure": "a measured one from the Crystallography Open Database", "slab": {"atoms": 150, "thickness_A": 20.8, "surface_cell": {"a": 7.2, "b": 13.32, "gamma": 90.0}}}, "values": {"surface_energy_J_per_m2": null, "ionisation_energy_eV": null, "electron_affinity_eV": null}, "ground_state": {"method": "r²SCAN", "program": "dft", "energy_above_hull_meV_per_atom": 0, "magnetic_order": "none"}, "notes_on_the_results": {"notes": ["More than 3.5 Å below the face, neighbouring atoms move 0.7 Å against each other as the slab relaxes, so it may no longer be a piece of this crystal. So its figures are unreliable, and none is given as a value."], "on_the_method": {"known_error": "None applies, since it gives no value."}}, "run_times": {"this_property": ["The learned potential PET-OMat, first guess at the structure, which DFT may not use (50 atoms): 19 s on 4 vCPUs (AMD EPYC).", "The learned potential PET-OMat, screening and relaxations of candidate slabs, 4 runs: from 5.6 min (at most 128 atoms, 1 face) to 14 min (at most 200 atoms, 7 faces) on 16 vCPUs, summing to 39 min.", "r²SCAN relaxation in a fixed cell, 7 runs (cell with vacuum): from 85 s (100 atoms, 6 k-points, 8 steps) to 23 min (200 atoms, 15 k-points, 17 steps) on 16 vCPUs (AMD EPYC), summing to 40 min.", "r²SCAN single point, 17 runs: from 16 s (50 atoms, 18 k-points) to 14 min (200 atoms, 32 k-points, cell with vacuum) on 16 vCPUs (AMD EPYC), summing to 52 min.", "r²SCAN single point with band energies, 3 runs (cell with vacuum): from 3.1 min (150 atoms, 6 k-points, bands at 14 k-points) to 17 min (200 atoms, 32 k-points, bands at 17 k-points) on 16 vCPUs, summing to 24 min.", "r²SCAN single point with band energies, 2 runs (50 atoms, 12 k-points, bands at 1 k-point): 37 to 38 s each on 4 vCPUs (AMD EPYC).", "HSE06 single point with band energies (50 atoms, 12 k-points, bands at 1 k-point): 36 s on 32 vCPUs (AMD EPYC).", "HSE06 single point (100 atoms, 2 k-points, cell with vacuum): 96 s on 16 vCPUs (AMD EPYC).", "Together these used 42 vCPU-hours.", "These runs were for 4 cuts of its faces together."]}}